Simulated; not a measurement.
{"formula": "Rb4CrBr6", "space_group": "P4/mnc", "property": "relaxed structure and formation energy", "method": {"name": "r²SCAN+U+rVV10 (U = 1 eV on Cr)", "program": "dft", "known_error": "On oxides and halides with a U in our tests, it missed measured formation enthalpies by 0.03 eV per atom and volumes by 2% on average. Its competing phases and elements may have used any of our builds. Put on one zero, their energies agreed within 0.13 meV per atom in nine of ten, but about one magnetic run in fifty ended in another state."}, "notes": ["A learned potential took the relaxation's first steps, and DFT finished it. No distortion of lower symmetry was looked for, except any that an order of spins or orbitals brings, so the crystal may be unstable against one.", "The hull is built from a list of measured and predicted phases of these elements, in the same method. Most of those were relaxed by a learned potential and then loosely by DFT, which in a few left the potential's cell as it was.", "The energies of the metals with a U, and of O₂, F₂ and Cl₂, each have a shift that is fitted to measured formation enthalpies.", "A label such as Br1 counts that element's sites, in the structure's order.", "The formation energy is relative to bcc Rb, Cr's fitted energy and solid Br₂.", "Our list of phases has no other structure of this formula, so none was compared.", "In our tests on five chlorides and bromides, the gap in r²SCAN with a U was up to 1.5 eV too narrow.", "r²SCAN+U+rVV10 can choose the wrong magnetic order, or give one to a crystal that really has none."], "caution": "Some of these results are doubtful; see the notes after them.", "structure": {"cell": {"a": 8.961, "c": 9.294}, "sites": [["Rb", "8g", 0.1527, 0.6527, 0.25], ["Cr", "2a", 0, 0, 0], ["Br", "4e", 0, 0, 0.2728], ["Br", "8h", 0.1151, 0.2982, 0]], "relaxed_in": "r²SCAN+U+rVV10 (U = 1 eV on Cr)", "before_relaxation": {"source": "a calculated one from the Alexandria database", "space_group": "P4/mnc", "cell": {"a": 9.397, "c": 9.607}, "sites": [["Rb", "8g", 0.1699, 0.6699, 0.25], ["Cr", "2a", 0, 0, 0], ["Br", "4e", 0, 0, 0.266], ["Br", "8h", 0.0922, 0.2885, 0]]}}, "values": {"formation_energy_eV_per_atom": -1.706, "energy_above_hull_meV_per_atom": 17, "band_gap_eV": 1.28, "gap_is_direct": false, "least_direct_gap_eV": 1.36, "density_g_per_cm3": 3.89, "volume_Å3_per_atom": 33.92, "magnetic_order": "ferromagnetic", "kind_of_order_is_decided_in_this_method": false, "net_moment_μB_per_formula_unit": 4.0, "dimensions_of_bonding": 3, "is_polar": false, "nearest_neighbours_Å": {"Cr–Br": 2.54, "Rb–Br": 3.37}, "neighbours": {"Rb": "8 Br (6 at 3.37 to 3.41 and 2 at 3.95 Å) and 1 Rb at 3.87 Å", "Cr": "6 Br (2 at 2.54 and 4 at 2.86 Å, the nearest two 180° apart) [CrBr₆ octahedron, uneven bonds]", "Br1": "1 Cr at 2.54 Å and 4 Rb at 3.41 Å", "Br2": "1 Cr at 2.86 Å and 6 Rb (2 at 3.37, 2 at 3.38 and 2 at 3.95 Å)"}, "lowest_mixture_of_other_formulas": [{"formula": "Rb2CrBr4", "space_group": "Cmce", "share_of_atoms": 0.636, "formation_energy_eV_per_atom": -1.573, "structure_is_by_analogy": true}, {"formula": "RbBr", "space_group": "Pm-3m", "share_of_atoms": 0.364, "formation_energy_eV_per_atom": -1.985, "structure_is_from": "the Materials Project"}], "energy_above_that_mixture_meV_per_atom": 17}, "notes_on_the_results": {"notes": ["The RbBr in the mixture lies 3 meV per atom below its usual form, which is in space group Fm-3m (COD 9009737).", "The magnetic order is undecided, since the lowest states are too close to rank with confidence. The spins lie 7.9 Å or more apart and hardly couple, so they would be paramagnetic at all but the lowest temperatures.", "The gap depends on the order: in r²SCAN+U+rVV10 and on the same k-points, another state, with opposed spins and no net moment, has a gap that is 0.09 eV wider.", "Occupations of the d shells' natural orbitals, out of 1 for each spin, with U = 1 eV on Cr: Cr, majority 1.00, 0.99 × 3, 0.29 and minority 0.16, 0.08, 0.04 × 2, 0.02.", "The electrons with a U may settle in several states, and this is the lowest that a search found in this cell.", "The band gap is indirect, from A to Γ. Both edges of the gap belong to the majority spin. The least direct gap within one spin lies at Γ."]}, "run_times": {"relaxation_and_ground_state": ["The learned potential PET-OMat, first guess at the structure, which DFT may not use (22 atoms): 12 s on 4 vCPUs (AMD EPYC).", "r²SCAN+U+rVV10 single point, 7 runs (spin-polarised): from 8 s (22 atoms, 3×3×3 k-mesh) to 42 s (44 atoms, 8 k-points, light settings) on 16 vCPUs (Intel Xeon), summing to 2.2 min.", "r²SCAN+U+rVV10 single point, 3 runs (22 atoms, spin-polarised, light settings): from 24 s (8 k-points) to 45 s (16 k-points) on 4 vCPUs (Intel Xeon), summing to 1.7 min.", "r²SCAN+U+rVV10 search for the lowest filling of the orbitals, 2 runs (22 atoms, 4 k-points, spin-polarised, light settings): 41 to 43 s each on 4 vCPUs (Intel Xeon).", "r²SCAN+U+rVV10 relaxation (22 atoms, 3×3×3 k-mesh, spin-polarised, 7 steps): 64 s on 16 vCPUs (Intel Xeon).", "r²SCAN+U+rVV10 single point with band energies, 3 runs (22 atoms, 54 k-points, spin-polarised): from 31 s (bands at 18 k-points) to 61 s (bands at 28 k-points) on 16 vCPUs (Intel Xeon), summing to 2.3 min.", "Together these used 1.7 vCPU-hours."]}}